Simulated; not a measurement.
{"formula": "Li3PuS4", "space_group": "P2/c", "property": "orbital make-up of the electronic states", "method": {"name": "r²SCAN, with Löwdin's projections of the states", "program": "our DFT code", "known_error": "In our tests on 61 crystals, our DFT code and VASP agreed within 0.05 eV on a centre and 1 point on a share nine times in ten, but another choice of orbitals often changes a share by 10 to 60% of itself, and typically moves a centre by 0.1 eV, or by 0.3 for an early metal's d and 0.7 for a metal's p."}, "notes": ["Our DFT code projects the states on free atoms' orbitals, made orthogonal by Löwdin's method, and our own script averages over energy, so counts and shares are approximate.", "A shell's centre is the mean energy of the middle 80% of its filled states, over all its element's atoms, and its marks are the means around their 10% and 90% points. Its count includes its share of the bonds, so a formally empty shell has one too.", "Energies are from the valence-band top, and states are counted down to −12 eV, or −17 for Pu 6d and S 3p. A shell may have gaps between its marks, so its centre is a mean and needn't be a level. Weight in a distant band can pull a mark far out, and the centre too.", "In reality the 5f states of Pu are much changed by spin–orbit coupling and by correlation, which are left out, so their figures are only a rough guide.", "The shares of the highest filled and the lowest empty state are means over any states that are degenerate with them. Those within 0.3 eV can differ, since a flatter band nearby can outweigh that state.", "The rest of the states lies in shells that aren't named, such as most elements' outer s, or in no orbital, as between the atoms. Most metals' empty p shells aren't projected on, so their neighbours' counts and shares take in part of that weight.", "The d shell of Pu is wide enough to take in part of the neighbours' states, so its weight in the filled states can be too high.", "The remaining notes are on the crystal's structure and ground state.", "A partly filled 5f shell has several states in r²SCAN, and a calculation can end in one that is up to 0.1 eV per atom above the lowest, with another gap and another ranking of the magnetic orders.", "r²SCAN puts the filled 5f levels of plutonium too high and the empty ones too low, so the real gap may be much wider than r²SCAN's.", "r²SCAN can choose the wrong magnetic order, or give one to a crystal that really has none."], "caution": "The crystal's structure or ground state is in some doubt; see the notes after the results.", "structure": {"cell": {"a": 6.478, "b": 7.5, "c": 6.642, "beta": 110.69}, "sites": [["Li", "2e", 0, 0.1099, 0.25], ["Li", "2e", 0, 0.6424, 0.25], ["Li", "2f", 0.5, 0.8836, 0.25], ["Pu", "2f", 0.5, 0.3616, 0.25], ["S", "4g", 0.2468, 0.1266, 0.0152], ["S", "4g", 0.2591, 0.3859, 0.4991]], "relaxed_in": "r²SCAN", "starting_structure": "a calculated one from the Alexandria database"}, "values": {"filled_shells": {"Pu 6d": {"electrons_per_atom": 2.7, "centre_eV": null, "lower_mark_eV": null, "upper_mark_eV": -1.4}, "Pu 5f": {"electrons_per_atom": 5.0, "centre_eV": -1.41, "lower_mark_eV": -2.3, "upper_mark_eV": -0.5}, "S 3p": {"electrons_per_atom": 4.7, "centre_eV": -1.77, "lower_mark_eV": -3.2, "upper_mark_eV": -0.5}}, "shares_within_0.3_eV_of_the_valence_band_top_percent": {"S 3p": 82, "Pu 5f": 15, "Pu 6d": 1, "the rest": 3}, "shares_within_0.3_eV_of_the_conduction_band_bottom_percent": {"Pu 5f": 75, "S 3p": 20, "Pu 6d": 2, "the rest": 3}, "shares_of_the_highest_filled_state_percent": {"S 3p": 93, "Pu 5f": 6, "the rest": 1}, "shares_of_the_lowest_empty_state_percent": {"Pu 5f": 71, "S 3p": 22, "Pu 6d": 4, "the rest": 4}}, "ground_state": {"method": "r²SCAN", "program": "our DFT code", "energy_above_hull_meV_per_atom": 88, "magnetic_order": "antiferromagnetic"}, "notes_on_the_results": {"notes": ["Part of Pu 6d lies far down, among the s bands, which pull its lower mark down to −11.8 eV, and can pull its centre too, which comes out at −4.53 eV, so neither is given as a value.", "The remaining notes are on the crystal's structure and ground state.", "The ground state's moments on plutonium are the spins alone, without the orbital moments that spin–orbit coupling brings. The real moments on plutonium, and their order, may be quite different, or they may vanish.", "In its magnetic order, a distortion shifts atoms by up to 0.01 Å, which is averaged out in the structure that is given.", "The ground state's band edges weren't searched for again with spin–orbit coupling, so its gap with that may be too wide."]}, "run_times": {"this_property": ["Our DFT code, r²SCAN single point with density of states, with its SCF unconverged (64 atoms, 3×3×3 k-mesh, 180-point k-mesh for the density of states, spin-polarised): 13 min on 16 vCPUs (Intel Xeon).", "Our DFT code, r²SCAN single point with density of states (64 atoms, 3×3×3 k-mesh, 180-point k-mesh for the density of states, spin-polarised): 28 min on 32 vCPUs (Intel Xeon).", "Together these used 18 vCPU-hours."]}}